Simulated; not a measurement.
{"formula": "Mn2InC", "space_group": "P6_3/mmc", "property": "Bader charges", "method": {"name": "r²SCAN, with Bader's analysis of the density", "program": "our DFT code", "known_error": "In our tests on over 100 crystals, our DFT code's and VASP's mean charges of an element differed by 0.01 e in the median, and by about 0.3 e at most, in perchlorates, where our DFT code's match a calculation with all the electrons."}, "notes": ["A Bader charge is not an oxidation state: in a salt it's usually smaller, and in an alloy it also counts how the atoms share the space.", "Our own script averages the atoms' charges, and gives any maximum of the density on a bond between two like atoms of a non-metal or metalloid to those atoms.", "Electrons between the atoms, as in an electride, count as an atom's unless the density has a maximum there.", "The remaining notes are on the crystal's structure and ground state.", "r²SCAN can give a metal moments that are too large, or that the real one lacks, and can choose the wrong order."], "values": {"mean_charges_e": {"Mn": 0.82, "In": -0.23, "C": -1.41}, "mean_basin_volumes_Å3": {"Mn": 10.4, "In": 20.5, "C": 10.1}}, "structure": {"cell": {"a": 3.017, "c": 13.061}, "sites": [["Mn", "4f", "1/3", "2/3", 0.5756], ["In", "2c", "1/3", "2/3", 0.25], ["C", "2a", 0, 0, 0]], "relaxed_in": "r²SCAN", "starting_structure": "a calculated one from the Open Quantum Materials Database"}, "ground_state": {"method": "r²SCAN", "program": "our DFT code", "energy_above_hull_meV_per_atom": 35, "magnetic_order": "antiferromagnetic"}, "run_times": {"this_property": ["Our DFT code, r²SCAN single point with Bader charges (8 atoms, 1,024 k-points, spin-polarised): 18 s on 16 vCPUs (AMD EPYC)."]}}